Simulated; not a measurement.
{"formula": "Y6RhBi2", "space_group": "P-62m", "property": "plasma frequency and Fermi velocity", "method": {"name": "r²SCAN+rVV10", "program": "The DFT code and BoltzTraP2 26.3.1", "known_error": "In our tests on 28 metals, its plasma frequencies missed the measured ones by 13% in the median and were mostly too high, most of all in the magnets Fe and FeSn, at 1.7 and 2.6 times the measured."}, "notes": ["BoltzTraP2 interpolated the bands from 90 irreducible k-points. The sums over the Fermi surface are at 300 K, without spin–orbit coupling. The plasma frequency is Drude's, unscreened. All electrons are taken to have one mean free path λ, which isn't calculated. Correlations that make electrons heavier are left out.", "These are the figures of the magnetic order that is given, and can change much with that order.", "The remaining notes are on the crystal's structure and ground state.", "r²SCAN+rVV10 can give a metal moments that are too large, or that the real one lacks, and can choose the wrong order."], "structure": {"cell": {"a": 8.374, "c": 4.142}, "sites": [["Y", "3f", 0.3993, 0, 0], ["Y", "3g", 0.7617, 0, 0.5], ["Rh", "1a", 0, 0, 0], ["Bi", "2d", "1/3", "2/3", 0.5]], "relaxed_in": "r²SCAN+rVV10", "starting_structure": "a calculated one, made by putting other elements into a structure from the Materials Project or the Crystallography Open Database and relaxing it with the learned potential PET-OMat"}, "values": {"plasma_frequency_eV": 1.96, "rms_fermi_velocity_1e5_m_per_s": 2.84, "resistivity_times_mean_free_path_1e-16_ohm_m2": 40.3, "lowest_plasma_frequency_eV": 1.44, "highest_plasma_frequency_eV": 2.71, "resistivity_times_mean_free_path_along_best_axis_1e-16_ohm_m2": 23.9, "resistivity_times_mean_free_path_along_worst_axis_1e-16_ohm_m2": 61.5, "spin_polarisation_of_current_percent": 46}, "ground_state": {"method": "r²SCAN+rVV10", "program": "dft", "energy_above_hull_meV_per_atom": 6, "magnetic_order": "ferromagnetic"}, "notes_on_the_results": {"notes": ["The plasma frequency is 1.44 eV in the ab plane and 2.71 along c, with a root mean square of 1.96.", "The resistivity times λ is 61.5 × 10⁻¹⁶ Ω m² in the ab plane and 23.9 along c, with a harmonic mean of 40.3.", "The mean plasma frequency is 1.67 eV for the majority spin and 1.02 eV for the minority spin, which add in squares. In these sums the two spins have 0.27 and 0.24 states per eV and atom, with root-mean-square velocities of 3.32 and 2.16 × 10⁵ m/s. With one relaxation time, the current's spin polarisation is 46%, in favour of the majority spin."]}, "run_times": {"this_property": ["r²SCAN+rVV10 single point with band energies, 3 runs (9 atoms, 432 k-points, spin-polarised): from 21 s (bands at 42 k-points) to 57 s (bands at 320 k-points) on 16 vCPUs (AMD EPYC), summing to 1.8 min.", "BoltzTraP2, band interpolation and Boltzmann transport, 2 runs (9 atoms): 4 s (13 bands, 42 irreducible k-points) and 5 s (15 bands, 90 irreducible k-points) on 4 vCPUs (AMD EPYC).", "Together these used 29 vCPU-minutes."]}}